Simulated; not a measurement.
{"formula": "Bi2Ge3S6", "space_group": "C2/m", "property": "infrared spectrum", "method": {"name": "r²SCAN, from the harmonic vibrations at Γ and the Born charges", "program": "dft", "known_error": "In our tests of r²SCAN on 200 measured infrared and Raman lines of 41 crystals, half of the frequencies were within 1.6% and nine in ten within 7%, soft ones worst, but no intensity was compared with a measurement."}, "notes": ["By symmetry, the optical modes are 20Ag + 10Bg, seen in Raman spectra alone; and 11Au + 22Bu, seen in infrared spectra alone.", "Only a few kinds of bond are examined in naming a mode's motion, so it may also stretch others.", "The lines are at their harmonic, transverse frequencies, and a negative one is imaginary. Stability away from Γ wasn't calculated. Intensities are areas, averaged over directions and for a mole of the formula as it's written. A relative one has the largest as 100, and is null where symmetry forbids the line. Brackets give the direction of the field that is absorbed. Only the main shares of the kinetic energy are given.", "The remaining notes are on the crystal's structure and ground state.", "The ground state's two gaps alone don't show whether spin–orbit coupling has inverted the bands.", "Without spin–orbit coupling, the gap in r²SCAN of a compound of Pb, Bi or Po can be far wider than the real one, as it is in PbTe and Bi₂Te₃.", "With spin–orbit coupling a gap in r²SCAN is usually too narrow, unless the bands are inverted, so it needn't be nearer the real one than the gap without."], "caution": "Some of these results are doubtful; see the notes after them.", "structure": {"cell": {"a": 13.635, "b": 3.889, "c": 20.091, "beta": 91.48}, "sites": [["Bi", "4i", 0.1112, 0, 0.3773], ["Bi", "4i", 0.3577, 0, 0.0502], ["Ge", "4i", 0.0734, 0, 0.1273], ["Ge", "4i", 0.2113, 0, 0.7411], ["Ge", "4i", 0.3851, 0, 0.4411], ["S", "2a", 0, 0, 0], ["S", "2c", 0, 0, 0.5], ["S", "4i", 0.1702, 0, 0.2505], ["S", "4i", 0.2244, 0, 0.6186], ["S", "4i", 0.2635, 0, 0.9087], ["S", "4i", 0.4813, 0, 0.343], ["S", "4i", 0.4697, 0, 0.1617]], "relaxed_in": "r²SCAN", "starting_structure": "a guess, made by putting other elements into another crystal's structure, and relaxing or resizing it with learned potentials"}, "values": {"infrared_active_lines": 33, "strongest_line_cm-1": null, "as_calculated_for_the_unstable_structure": {"strongest_line_cm-1": 119, "its_intensity_km_per_mol": 1938, "total_intensity_km_per_mol": 9904, "highest_polar_longitudinal_frequency_cm-1": 298, "lines": [{"frequency_cm-1": -78, "symmetry": "Au (∥ b)", "relative_intensity": 67, "raman_active": false, "kinetic_energy": "Ge 67%, S 32%", "motion": "stretches Ge–S"}, {"frequency_cm-1": -28, "symmetry": "Bu (⊥ b)", "relative_intensity": 24, "raman_active": false, "kinetic_energy": "Ge 43%, S 33%, Bi 24%", "motion": "stretches Ge–S"}, {"frequency_cm-1": 16, "symmetry": "Bu (⊥ b)", "relative_intensity": 0, "raman_active": false, "kinetic_energy": "Bi 37%, Ge 37%, S 26%"}, {"frequency_cm-1": 20, "symmetry": "Bg", "relative_intensity": null, "raman_active": true, "kinetic_energy": "Bi 51%, Ge 41%"}, {"frequency_cm-1": 22, "symmetry": "Au (∥ b)", "relative_intensity": 0, "raman_active": false, "kinetic_energy": "Bi 63%, S 22%, Ge 15%"}, {"frequency_cm-1": 24, "symmetry": "Ag", "relative_intensity": null, "raman_active": true, "kinetic_energy": "Bi 60%, S 21%, Ge 18%"}, {"frequency_cm-1": 34, "symmetry": "Bu (⊥ b)", "relative_intensity": 13, "raman_active": false, "kinetic_energy": "Bi 50%, Ge 34%, S 16%"}, {"frequency_cm-1": 44, "symmetry": "Ag", "relative_intensity": null, "raman_active": true, "kinetic_energy": "Ge 54%, Bi 32%"}, {"frequency_cm-1": 45, "symmetry": "Bu (⊥ b)", "relative_intensity": 46, "raman_active": false, "kinetic_energy": "Ge 44%, Bi 29%, S 27%", "motion": "stretches Ge–S"}, {"frequency_cm-1": 48, "symmetry": "Bg", "relative_intensity": null, "raman_active": true, "kinetic_energy": "Ge 45%, Bi 41%"}, {"frequency_cm-1": 51, "symmetry": "Ag", "relative_intensity": null, "raman_active": true, "kinetic_energy": "Bi 46%, Ge 35%, S 19%"}, {"frequency_cm-1": 55, "symmetry": "Bg", "relative_intensity": null, "raman_active": true, "kinetic_energy": "Ge 57%, Bi 32%"}, {"frequency_cm-1": 56, "symmetry": "Ag", "relative_intensity": null, "raman_active": true, "kinetic_energy": "Bi 65%, Ge 21%"}, {"frequency_cm-1": 60, "symmetry": "Au (∥ b)", "relative_intensity": 2, "raman_active": false, "kinetic_energy": "Ge 68%, Bi 26%"}, {"frequency_cm-1": 64, "symmetry": "Ag", "relative_intensity": null, "raman_active": true, "kinetic_energy": "Bi 62%, Ge 25%"}, {"frequency_cm-1": 64, "symmetry": "Au (∥ b)", "relative_intensity": 3, "raman_active": false, "kinetic_energy": "Ge 54%, Bi 36%"}, {"frequency_cm-1": 66, "symmetry": "Bg", "relative_intensity": null, "raman_active": true, "kinetic_energy": "Ge 55%, Bi 39%"}, {"frequency_cm-1": 68, "symmetry": "Bg", "relative_intensity": null, "raman_active": true, "kinetic_energy": "Ge 68%, Bi 25%"}, {"frequency_cm-1": 68, "symmetry": "Bu (⊥ b)", "relative_intensity": 15, "raman_active": false, "kinetic_energy": "Ge 45%, Bi 37%, S 17%"}, {"frequency_cm-1": 80, "symmetry": "Ag", "relative_intensity": null, "raman_active": true, "kinetic_energy": "Ge 59%, S 27%"}, {"frequency_cm-1": 84, "symmetry": "Bu (⊥ b)", "relative_intensity": 3, "raman_active": false, "kinetic_energy": "S 38%, Ge 37%, Bi 24%"}, {"frequency_cm-1": 92, "symmetry": "Au (∥ b)", "relative_intensity": 29, "raman_active": false, "kinetic_energy": "S 53%, Ge 42%"}, {"frequency_cm-1": 93, "symmetry": "Ag", "relative_intensity": null, "raman_active": true, "kinetic_energy": "Ge 49%, Bi 28%, S 23%"}, {"frequency_cm-1": 94, "symmetry": "Bu (⊥ b)", "relative_intensity": 4, "raman_active": false, "kinetic_energy": "Ge 65%, S 26%"}, {"frequency_cm-1": 104, "symmetry": "Ag", "relative_intensity": null, "raman_active": true, "kinetic_energy": "Ge 69%, S 27%"}, {"frequency_cm-1": 107, "symmetry": "Bu (⊥ b)", "relative_intensity": 12, "raman_active": false, "kinetic_energy": "S 61%, Ge 31%"}, {"frequency_cm-1": 119, "symmetry": "Ag", "relative_intensity": null, "raman_active": true, "kinetic_energy": "S 90%"}, {"frequency_cm-1": 119, "symmetry": "Bu (⊥ b)", "relative_intensity": 43, "raman_active": false, "kinetic_energy": "S 74%"}, {"frequency_cm-1": 119, "symmetry": "Au (∥ b)", "relative_intensity": 100, "raman_active": false, "kinetic_energy": "S 79%"}, {"frequency_cm-1": 136, "symmetry": "Bu (⊥ b)", "relative_intensity": 6, "raman_active": false, "kinetic_energy": "S 63%, Ge 25%"}, {"frequency_cm-1": 136, "symmetry": "Ag", "relative_intensity": null, "raman_active": true, "kinetic_energy": "Ge 63%, Bi 26%"}, {"frequency_cm-1": 140, "symmetry": "Bg", "relative_intensity": null, "raman_active": true, "kinetic_energy": "S 89%", "motion": "stretches Ge–S"}, {"frequency_cm-1": 147, "symmetry": "Bg", "relative_intensity": null, "raman_active": true, "kinetic_energy": "S 88%", "motion": "stretches Ge–S"}, {"frequency_cm-1": 148, "symmetry": "Bu (⊥ b)", "relative_intensity": 0, "raman_active": false, "kinetic_energy": "Ge 52%, S 33%", "motion": "stretches Ge–S"}, {"frequency_cm-1": 155, "symmetry": "Ag", "relative_intensity": null, "raman_active": true, "kinetic_energy": "S 68%, Bi 17%, Ge 15%"}, {"frequency_cm-1": 163, "symmetry": "Bu (⊥ b)", "relative_intensity": 18, "raman_active": false, "kinetic_energy": "S 79%", "motion": "stretches Ge–S"}, {"frequency_cm-1": 166, "symmetry": "Ag", "relative_intensity": null, "raman_active": true, "kinetic_energy": "Ge 73%, Bi 15%", "motion": "stretches Ge–S"}, {"frequency_cm-1": 172, "symmetry": "Au (∥ b)", "relative_intensity": 3, "raman_active": false, "kinetic_energy": "S 91%", "motion": "stretches Ge–S"}, {"frequency_cm-1": 175, "symmetry": "Au (∥ b)", "relative_intensity": 10, "raman_active": false, "kinetic_energy": "S 90%", "motion": "stretches Ge–S"}, {"frequency_cm-1": 175, "symmetry": "Bg", "relative_intensity": null, "raman_active": true, "kinetic_energy": "S 86%", "motion": "stretches Ge–S"}, {"frequency_cm-1": 177, "symmetry": "Au (∥ b)", "relative_intensity": 1, "raman_active": false, "kinetic_energy": "S 97%", "motion": "stretches Ge–S"}, {"frequency_cm-1": 191, "symmetry": "Bu (⊥ b)", "relative_intensity": 70, "raman_active": false, "kinetic_energy": "S 83%"}, {"frequency_cm-1": 202, "symmetry": "Bg", "relative_intensity": null, "raman_active": true, "kinetic_energy": "S 94%"}, {"frequency_cm-1": 221, "symmetry": "Bu (⊥ b)", "relative_intensity": 16, "raman_active": false, "kinetic_energy": "S 93%"}, {"frequency_cm-1": 222, "symmetry": "Ag", "relative_intensity": null, "raman_active": true, "kinetic_energy": "S 86%"}, {"frequency_cm-1": 225, "symmetry": "Au (∥ b)", "relative_intensity": 0, "raman_active": false, "kinetic_energy": "S 98%"}, {"frequency_cm-1": 230, "symmetry": "Au (∥ b)", "relative_intensity": 2, "raman_active": false, "kinetic_energy": "S 98%"}, {"frequency_cm-1": 232, "symmetry": "Bg", "relative_intensity": null, "raman_active": true, "kinetic_energy": "S 98%"}, {"frequency_cm-1": 234, "symmetry": "Ag", "relative_intensity": null, "raman_active": true, "kinetic_energy": "S 78%, Ge 21%", "motion": "stretches Ge–S"}, {"frequency_cm-1": 236, "symmetry": "Bu (⊥ b)", "relative_intensity": 3, "raman_active": false, "kinetic_energy": "S 84%, Ge 15%", "motion": "stretches Ge–S"}, {"frequency_cm-1": 246, "symmetry": "Bu (⊥ b)", "relative_intensity": 2, "raman_active": false, "kinetic_energy": "S 92%"}, {"frequency_cm-1": 246, "symmetry": "Ag", "relative_intensity": null, "raman_active": true, "kinetic_energy": "S 90%", "motion": "stretches Ge–S"}, {"frequency_cm-1": 251, "symmetry": "Bu (⊥ b)", "relative_intensity": 1, "raman_active": false, "kinetic_energy": "S 88%", "motion": "stretches Ge–S"}, {"frequency_cm-1": 260, "symmetry": "Bu (⊥ b)", "relative_intensity": 9, "raman_active": false, "kinetic_energy": "S 86%"}, {"frequency_cm-1": 261, "symmetry": "Ag", "relative_intensity": null, "raman_active": true, "kinetic_energy": "S 84%"}, {"frequency_cm-1": 264, "symmetry": "Ag", "relative_intensity": null, "raman_active": true, "kinetic_energy": "S 82%, Ge 16%", "motion": "stretches Ge–S"}, {"frequency_cm-1": 266, "symmetry": "Bu (⊥ b)", "relative_intensity": 0, "raman_active": false, "kinetic_energy": "S 80%, Ge 19%", "motion": "stretches Ge–S"}, {"frequency_cm-1": 268, "symmetry": "Ag", "relative_intensity": null, "raman_active": true, "kinetic_energy": "S 86%"}, {"frequency_cm-1": 271, "symmetry": "Bu (⊥ b)", "relative_intensity": 2, "raman_active": false, "kinetic_energy": "S 90%"}, {"frequency_cm-1": 289, "symmetry": "Bu (⊥ b)", "relative_intensity": 5, "raman_active": false, "kinetic_energy": "S 82%"}, {"frequency_cm-1": 292, "symmetry": "Ag", "relative_intensity": null, "raman_active": true, "kinetic_energy": "S 83%, Ge 16%", "motion": "stretches Ge–S"}, {"frequency_cm-1": 295, "symmetry": "Bu (⊥ b)", "relative_intensity": 0, "raman_active": false, "kinetic_energy": "S 81%, Ge 19%", "motion": "stretches Ge–S"}, {"frequency_cm-1": 296, "symmetry": "Ag", "relative_intensity": null, "raman_active": true, "kinetic_energy": "S 72%, Ge 26%", "motion": "stretches Ge–S"}]}}, "ground_state": {"method": "r²SCAN", "program": "dft", "energy_above_hull_meV_per_atom": 99, "magnetic_order": "none"}, "notes_on_the_results": {"notes": ["No line or strength counts as a value, since the structure is unstable.", "The Born charges, as means over directions and each element's atoms, are 5.24 for Bi, 3.48 for Ge and −3.49 for S. A line's dipole needn't follow from the mean Born charges, since their principal values run from 3.06 to 7.07 for Bi, from 1.64 to 5.43 for Ge and from −5.19 to −1.03 for S.", "An imaginary frequency means that in r²SCAN the crystal would distort along that vibration. Moving the atoms along the vibration at 78i cm⁻¹ would lower the space group to C2.", "Spin–orbit coupling more than halves the gap in r²SCAN, so these values, which leave it out, may be far off."]}, "run_times": {"this_property": ["r²SCAN DFPT Γ-point phonons, permittivity and Born charges with their ground state (22 atoms, 80 k-points, 270-point k-mesh for the density and further k-points of its own for the field's response): 8.4 min on 16 vCPUs (AMD EPYC)."]}}